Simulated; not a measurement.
{"formula": "Bi2CdO2Se2", "space_group": "P4_2/nmc", "property": "effective masses", "method": {"name": "r²SCAN without spin–orbit coupling or phonons, as the bare bands' conductivity masses, averaged over each edge's carriers at 300 K", "program": "The DFT code and BoltzTraP2 26.3.1", "known_error": "Without spin–orbit coupling, masses in compounds of Tl, Pb, Bi, Po or At can be far off, and in our tests on two lead chalcogenides were about four times the measured ones or more."}, "notes": ["A carrier's mass is the harmonic mean over directions.", "The distance to the next band is the least at one k-point, among the states within 0.1 eV of the edge.", "Spin–orbit coupling on its heavy atoms can change the masses markedly.", "Values are capped at 50 mₑ. A heavier mass is only rough, and the interpolation's noise can make it far too light.", "Coordinates of k are in the reciprocal axes of the conventional cell.", "The remaining notes are on the crystal's structure and ground state.", "Without spin–orbit coupling, the gap in r²SCAN of a compound of Pb, Bi or Po can be far wider than the real one, as it is in PbTe and Bi₂Te₃.", "With spin–orbit coupling a gap in r²SCAN is usually too narrow, so it needn't be nearer the real one than the gap without."], "caution": "Some of these results are doubtful; see the notes after them.", "values": {"electron_mass_mₑ": 0.28, "electron_masses_by_direction_mₑ": {"in the ab plane": 0.2, "along c": 1.9}, "electron_density_of_states_mass_mₑ": 0.61, "effective_density_of_conduction_states_at_300_K_per_cm3": 1.2e+19, "conduction_bottom_at": "near k = (0, 0, 0.2)", "distance_to_the_next_conduction_band_eV": 0.0, "hole_mass_mₑ": 0.8, "hole_masses_by_direction_mₑ": {"in the ab plane": 0.53, "along c": "over 50"}, "hole_density_of_states_mass_mₑ": 3.7, "effective_density_of_valence_states_at_300_K_per_cm3": 1.8e+20, "valence_top_at": "near k = (0.46, 0, 0)", "distance_to_the_next_valence_band_eV": 0.0}, "structure": {"origin_choice": 2, "cell": {"a": 3.947, "c": 18.782}, "sites": [["Bi", "4d", 0.25, 0.25, 0.0662], ["Cd", "2a", 0.75, 0.25, 0.75], ["O", "4c", 0.75, 0.25, 0.5008], ["Se", "4d", 0.25, 0.25, 0.345]], "relaxed_in": "r²SCAN", "starting_structure": "a calculated one, made by putting other elements into a structure from the Materials Project or the Crystallography Open Database and relaxing it with the learned potential PET-OMat"}, "ground_state": {"method": "r²SCAN", "program": "dft", "energy_above_hull_meV_per_atom": 20, "magnetic_order": "none"}, "notes_on_the_results": {"notes": ["Holes, whose edge lies at a point near k = (0.46, 0, 0): 0.53 mₑ in the ab plane and 250 along c, with a harmonic mean of 0.80. Their density-of-states mass, with all bands and valleys, is 3.69 mₑ. At the edge's own wavevector, the next band lies 0.03 eV lower. Among the states within 0.1 eV of the edge, that vertical distance falls to zero.", "With spin–orbit coupling the conduction bottom is at Γ, so the electrons' masses may differ from these."]}, "run_times": {"this_property": ["r²SCAN single point with band energies, 2 runs (14 atoms, 32 k-points): 10 s (bands at 2 k-points) and 27 s (bands at 40 k-points) on 4 vCPUs (Intel Xeon).", "r²SCAN single point with band energies, 5 runs (14 atoms, 32 k-points): from 7 s (bands at 250 k-points) to 40 s (bands at 320 k-points) on 16 vCPUs, summing to 94 s.", "BoltzTraP2, band interpolation and Boltzmann transport (14 atoms, 8 bands, 659 irreducible k-points): 18 s on 4 vCPUs (Intel Xeon).", "Together these used 29 vCPU-minutes."]}}